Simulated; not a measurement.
{"formula": "BaV4O9", "space_group": "P2/c", "property": "Bader charges", "method": {"name": "r²SCAN+U (U = 1 eV on V), with Bader's analysis of the density", "program": "our DFT code", "known_error": "In our tests on over 100 crystals, our DFT code's and VASP's mean charges of an element differed by 0.01 e in the median, and by about 0.3 e at most, in perchlorates, where our DFT code's match a calculation with all the electrons."}, "notes": ["Sites are numbered by element in the order of the structure's list, and are given only where an element's atoms differ by 0.05 e or more.", "A Bader charge is not an oxidation state: in a salt it's usually smaller, and in an alloy it also counts how the atoms share the space.", "Our own script averages the atoms' charges, and gives any maximum of the density on a bond between two like atoms of a non-metal or metalloid to those atoms.", "The remaining notes are on the crystal's structure and ground state.", "r²SCAN+U can choose the wrong magnetic order, or give one to a crystal that really has none.", "A U can give moments to a compound with one d electron that really has none, as it does the metal SrVO₃, and VO₂, whose ions really pair."], "caution": "The crystal's structure or ground state is in some doubt; see the notes after the results.", "values": {"mean_charges_e": {"Ba": 1.71, "V": 2.15, "O": -1.14}, "charges_of_unlike_sites_e": {"V1": 2.11, "V2": 2.18, "O1": -1.25, "O2": -0.96, "O3": -1.09, "O4": -1.22, "O5": -1.26}, "mean_basin_volumes_Å3": {"Ba": 24.0, "V": 7.0, "O": 12.9}}, "structure": {"cell": {"a": 7.769, "b": 4.975, "c": 9.345, "beta": 111.34}, "sites": [["Ba", "2e", 0, 0.172, 0.25], ["V", "4g", 0.3082, 0.262, 0.6537], ["V", "4g", 0.4315, 0.2489, 0.0495], ["O", "2f", 0.5, 0.4522, 0.25], ["O", "4g", 0.1092, 0.3613, 0.6532], ["O", "4g", 0.2375, 0.0855, 0.057], ["O", "4g", 0.3321, 0.4069, 0.4664], ["O", "4g", 0.418, 0.0804, 0.8545]], "relaxed_in": "r²SCAN+U (U = 1 eV on V)", "starting_structure": "a measured one from the Crystallography Open Database"}, "ground_state": {"method": "r²SCAN+U", "program": "our DFT code", "energy_above_hull_meV_per_atom": 7, "magnetic_order": "antiferromagnetic"}, "notes_on_the_results": {"notes": ["The remaining notes are on the crystal's structure and ground state.", "Learned potentials relaxed some other structures of this formula and put them higher, and DFT didn't calculate them, so one may still be lower."]}, "run_times": {"this_property": ["Our DFT code, r²SCAN+U single point with Bader charges (56 atoms, 64 k-points, spin-polarised): 93 s on 16 vCPUs (AMD EPYC)."]}}